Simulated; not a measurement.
{"formula": "SnNb3S6", "space_group": "P6_3/mcm", "property": "optical response and colour of a metal", "method": {"name": "r²SCAN", "program": "dft", "known_error": "In our tests on 21 metals, its reflectance near 633 nm missed the measured one by 4 percentage points in the median, but by 19 to 28 in copper, TiN and AuAl₂, and in an earlier test by 38 in VN."}, "notes": ["The spectrum is that of independent particles, without local fields or spin–orbit coupling. The free electrons' damping isn't calculated, but taken as 0.1 eV. The transitions between bands are smeared by 0.1 eV, and their lifetimes, which would smooth peaks and dips, are left out.", "A reflectance is a flat surface's at normal incidence, and the colour is that of its mirror reflection in daylight. They and ε are means over polarisations. The film is free-standing and has that mean ε, and the sunlight is AM1.5G. The sphere is far smaller than the wavelength, and a value for a range is a mean over photon energy.", "The lowest plasmon is taken as the first energy at which ε₁ rises through zero with an ε₂ under 2, or under 5 if that zero is sharp. The strongest peak of energy loss can lie far higher. Over 8 eV ε₁ often grazes zero, so the plasmon can be many eV wide, and another zero could have counted. Its energy hasn't been tested against measurement."], "structure": {"cell": {"a": 5.827, "c": 14.479}, "sites": [["Sn", "2b", 0, 0, 0], ["Nb", "2a", 0, 0, 0.25], ["Nb", "4c", "1/3", "2/3", 0.25], ["S", "12k", 0.3347, 0, 0.1428]], "relaxed_in": "r²SCAN", "starting_structure": "a calculated one from the Materials Project"}, "values": {"unscreened_plasma_energy_of_free_electrons_eV": 2.24, "least_unscreened_plasma_energy_over_polarisations_eV": 0.55, "polarisation_of_plasmon_and_onset": "across c", "lowest_plasmon_eV": 20.33, "interband_onset_eV": null, "reflectance_percent": {"450 nm": 38, "550 nm": 38, "633 nm": 39, "650 nm": 38}, "permittivity_at_633_nm": {"ε1": 15, "ε2": 8.3}, "interband_ε2": {"0.5 eV": 6.6, "0.75 eV": 4.3, "1 eV": 1.5, "1.25 eV": 0.64, "1.5 eV": 1.1, "2 eV": 8.6, "3 eV": 11, "5 eV": 14}, "colour_CIELAB": {"L*": 68, "a*": 0, "b*": -1, "C*": 1}, "sunlight_absorbed_by_an_opaque_piece_percent": 66, "daylight_through_a_10_nm_film_percent": 39, "width_of_hyperbolic_range_eV": 0.18, "absorption_of_a_small_sphere_in_water_um2_per_um3": {"400 to 700 nm": 8.0, "700 to 1350 nm": 1.3}, "mean_interband_ε2_from_800_to_2500_nm": 2.4}, "ground_state": {"method": "r²SCAN", "program": "dft", "energy_above_hull_meV_per_atom": 0, "magnetic_order": "none"}, "notes_on_the_results": {"notes": ["The free electrons' plasma energy is 2.24 eV (2.7 across c and 0.6 along c). The plasmon is given for light polarised across c, where the crystal conducts best. That polarisation's ε₁ first rises through zero at 0.79 eV, but with an ε₂ of 3.0 that is too damped to count as a plasmon. With such a loss a zero counts only if its width is under a fifth of its energy, and this one's width is 0.21 eV, which depends on the assumed damping. The lowest zero that is sharp, or has little loss, is the plasmon at 20.33 eV.", "Up to 8 eV, the mean ε₂ of the transitions between bands has local peaks of 6.5 at 0.5 eV, 13 at 3.2 eV and 16 at 4.8 eV. For light polarised across c, the ε₂ of the transitions between bands is already over 1 at 0.3 eV, the lowest energy that is looked at, so no onset is given. But it falls under 1 higher up. Counting only energies below 5 eV, it stays there longest from 0.87 eV, and that stretch ends at 1.46 eV. A clear window, in which it stays under 1 just above the plasmon, is looked for only where the plasmon lies under 5 eV.", "At 633 nm, depending on the polarisation, it reflects 41% across c and 34% along c, a contrast of 7 points.", "Between 0.5 and 5 eV, a small sphere of it in water absorbs with its most prominent peak at 3.56 eV, where its cross-section for each volume is 29 μm² per μm³ and ε is 1.6 + 7.6i for the polarisation that absorbs most. By 5 eV that cross-section has risen further, to 35. The sphere's plasmon needs ε₁ near −3.5 and a small ε₂.", "From 0.3 eV, the lowest energy that is looked at, to 0.48 eV the crystal is hyperbolic: ε₁ is negative for one polarisation and positive for another, and in both larger in size than ε₂. The loss matters least at 0.32 eV, where ε is −52 + 22i across c and 18 + 7.9i along c. Its upper end is set by the positive ε₁, and just beyond it ε is 14 + 14i along c."]}, "run_times": {"this_property": ["r²SCAN single point with independent-particle optics (20 atoms, 192 k-points, 151 empty bands): 54 min on 4 vCPUs (AMD EPYC)."]}}